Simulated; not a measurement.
{"series": "surface segregation, as the face changes (dopant: Al; crystal: diamond; cover: H)", "what_changes": "the face", "about": "These values are gathered from the members' own records, and the series may have further members that aren't given here. A pair of members is compared in the methods that have both. The methods disagree on it if two put it in opposite orders, each by more than any stated margin, and it's otherwise too close to tell if one is within that margin. Signs are counted likewise. A percentage is null where the mean size is within the margin. Agreement between methods doesn't show that they're right.", "quantities": [{"quantity": "the segregation energy from a deep layer to the lowest site in the outermost layer of the atoms that it replaces, with any cover left in place, in eV", "methods_and_checks": ["Plane-wave PAW DFT on slabs in the DFT code, with no zero-point terms. The structures were relaxed with r²SCAN+rVV10, and any other method is a single point on those. This sort of step missed our check against measurements. Against 6 measured segregation enthalpies on Si(001) and Ge(001), r²SCAN+rVV10 was off by 0.29 eV on average (53% of their mean size), and too low in 4. On the same structures the error was 0.30 eV (53%) in HSE06-D3(BJ), 0.26 eV (47%) in rev-vdW-DF2, 0.28 eV (51%) in RPBE. Of 9 differences over 0.3 eV between those cases, r²SCAN+rVV10 had the right sign in 8, and was off by 0.39 eV (72%) on average. The references are all one laboratory's, from growth that may not have reached equilibrium, and no compound was checked. RPBE has no dispersion term, so can put a state that dispersion binds, as it does a large adsorbed molecule, far too high. The methods' agreement is therefore also counted without it. "], "members": [{"member": "(001)-2×1", "note": "Its own record lists a doubt.", "r²SCAN+rVV10": -5.37, "HSE06-D3(BJ)": -5.16, "rev-vdW-DF2": -5.3, "RPBE": -5.26}, {"member": "(110)", "r²SCAN+rVV10": -3.58, "HSE06-D3(BJ)": -3.53, "rev-vdW-DF2": -3.51, "RPBE": -3.51}, {"member": "(111)", "r²SCAN+rVV10": -3.31, "HSE06-D3(BJ)": -3.28, "rev-vdW-DF2": -3.29, "RPBE": -3.24}], "agreement": {"margin": 0.03, "all methods but RPBE": {"on_each_member's_sign": {"agree": 3, "disagree": 0}, "on_each_pair's_order": {"agree": 3, "disagree": 0}}, "all methods": {"on_each_member's_sign": {"agree": 3, "disagree": 0}, "on_each_pair's_order": {"agree": 3, "disagree": 0}}, "HSE06-D3(BJ) against r²SCAN+rVV10": {"on_each_member's_sign": {"agree": 3, "disagree": 0}, "on_each_pair's_order": {"agree": 3, "disagree": 0}, "mean_difference": 0.0967, "mean_absolute_difference_as_percent_of_the_mean_size": 2.4, "mean_absolute_difference_in_changes_between_members_as_percent_of_their_mean_size": 8.7}, "rev-vdW-DF2 against r²SCAN+rVV10": {"on_each_member's_sign": {"agree": 3, "disagree": 0}, "on_each_pair's_order": {"agree": 3, "disagree": 0}, "mean_difference": 0.0533, "mean_absolute_difference_as_percent_of_the_mean_size": 1.3, "mean_absolute_difference_in_changes_between_members_as_percent_of_their_mean_size": 2.4}, "RPBE against r²SCAN+rVV10": {"on_each_member's_sign": {"agree": 3, "disagree": 0}, "on_each_pair's_order": {"agree": 3, "disagree": 0}, "mean_difference": 0.0833, "mean_absolute_difference_as_percent_of_the_mean_size": 2.0, "mean_absolute_difference_in_changes_between_members_as_percent_of_their_mean_size": 1.9}}}, {"quantity": "the segregation energy from a deep layer to the lowest site in the second outermost layer of the atoms that it replaces, with any cover left in place, in eV", "methods_and_checks": ["Plane-wave PAW DFT on slabs in the DFT code, with no zero-point terms. The structures were relaxed with r²SCAN+rVV10, and any other method is a single point on those. This sort of step missed our check against measurements. Against 6 measured segregation enthalpies on Si(001) and Ge(001), r²SCAN+rVV10 was off by 0.29 eV on average (53% of their mean size), and too low in 4. On the same structures the error was 0.30 eV (53%) in HSE06-D3(BJ), 0.26 eV (47%) in rev-vdW-DF2, 0.28 eV (51%) in RPBE. Of 9 differences over 0.3 eV between those cases, r²SCAN+rVV10 had the right sign in 8, and was off by 0.39 eV (72%) on average. The references are all one laboratory's, from growth that may not have reached equilibrium, and no compound was checked. RPBE has no dispersion term, so can put a state that dispersion binds, as it does a large adsorbed molecule, far too high. The methods' agreement is therefore also counted without it. "], "members": [{"member": "(001)-2×1", "note": "Its own record lists a doubt.", "r²SCAN+rVV10": -3.47, "HSE06-D3(BJ)": -3.36, "rev-vdW-DF2": -3.31, "RPBE": -3.27}, {"member": "(110)", "r²SCAN+rVV10": -1.51, "HSE06-D3(BJ)": -1.49, "rev-vdW-DF2": -1.43, "RPBE": -1.47}, {"member": "(111)", "r²SCAN+rVV10": -1.61, "HSE06-D3(BJ)": -1.48, "rev-vdW-DF2": -1.51, "RPBE": -1.46}], "agreement": {"margin": 0.03, "all methods but RPBE": {"on_each_member's_sign": {"agree": 3, "disagree": 0}, "on_each_pair's_order": {"agree": 2, "disagree": 0, "too_close_to_tell": 1}}, "all methods": {"on_each_member's_sign": {"agree": 3, "disagree": 0}, "on_each_pair's_order": {"agree": 2, "disagree": 0, "too_close_to_tell": 1}}, "HSE06-D3(BJ) against r²SCAN+rVV10": {"on_each_member's_sign": {"agree": 3, "disagree": 0}, "on_each_pair's_order": {"agree": 2, "disagree": 0, "too_close_to_tell": 1}, "mean_difference": 0.0867, "mean_absolute_difference_as_percent_of_the_mean_size": 3.9, "mean_absolute_difference_in_changes_between_members_as_percent_of_their_mean_size": 5.6}, "rev-vdW-DF2 against r²SCAN+rVV10": {"on_each_member's_sign": {"agree": 3, "disagree": 0}, "on_each_pair's_order": {"agree": 3, "disagree": 0}, "mean_difference": 0.113, "mean_absolute_difference_as_percent_of_the_mean_size": 5.2, "mean_absolute_difference_in_changes_between_members_as_percent_of_their_mean_size": 4.1}, "RPBE against r²SCAN+rVV10": {"on_each_member's_sign": {"agree": 3, "disagree": 0}, "on_each_pair's_order": {"agree": 2, "disagree": 0, "too_close_to_tell": 1}, "mean_difference": 0.13, "mean_absolute_difference_as_percent_of_the_mean_size": 5.9, "mean_absolute_difference_in_changes_between_members_as_percent_of_their_mean_size": 8.2}}}, {"quantity": "the segregation energy from a deep layer to a bare top site, whose covering atom goes to the gas as half a molecule, in eV", "methods_and_checks": ["Plane-wave PAW DFT on slabs in the DFT code, with no zero-point terms. The structures were relaxed with r²SCAN+rVV10, and any other method is a single point on those. This sort of step missed our check against measurements. Against 6 measured segregation enthalpies on Si(001) and Ge(001), r²SCAN+rVV10 was off by 0.29 eV on average (53% of their mean size), and too low in 4. On the same structures the error was 0.30 eV (53%) in HSE06-D3(BJ), 0.26 eV (47%) in rev-vdW-DF2, 0.28 eV (51%) in RPBE. Of 9 differences over 0.3 eV between those cases, r²SCAN+rVV10 had the right sign in 8, and was off by 0.39 eV (72%) on average. The references are all one laboratory's, from growth that may not have reached equilibrium, and no compound was checked. RPBE has no dispersion term, so can put a state that dispersion binds, as it does a large adsorbed molecule, far too high. The methods' agreement is therefore also counted without it. "], "members": [{"member": "(001)-2×1", "note": "Its own record lists a doubt.", "r²SCAN+rVV10": -3.87, "HSE06-D3(BJ)": -3.89, "rev-vdW-DF2": -3.92, "RPBE": -3.83}, {"member": "(110)", "r²SCAN+rVV10": -2.79, "HSE06-D3(BJ)": -2.92, "rev-vdW-DF2": -2.84, "RPBE": -2.84}, {"member": "(111)", "r²SCAN+rVV10": -1.34, "HSE06-D3(BJ)": -1.66, "rev-vdW-DF2": -1.42, "RPBE": -1.34}], "agreement": {"margin": 0.03, "all methods but RPBE": {"on_each_member's_sign": {"agree": 3, "disagree": 0}, "on_each_pair's_order": {"agree": 3, "disagree": 0}}, "all methods": {"on_each_member's_sign": {"agree": 3, "disagree": 0}, "on_each_pair's_order": {"agree": 3, "disagree": 0}}, "HSE06-D3(BJ) against r²SCAN+rVV10": {"on_each_member's_sign": {"agree": 3, "disagree": 0}, "on_each_pair's_order": {"agree": 3, "disagree": 0}, "mean_difference": -0.157, "mean_absolute_difference_as_percent_of_the_mean_size": 5.9, "mean_absolute_difference_in_changes_between_members_as_percent_of_their_mean_size": 11.9}, "rev-vdW-DF2 against r²SCAN+rVV10": {"on_each_member's_sign": {"agree": 3, "disagree": 0}, "on_each_pair's_order": {"agree": 3, "disagree": 0}, "mean_difference": -0.06, "mean_absolute_difference_as_percent_of_the_mean_size": 2.2, "mean_absolute_difference_in_changes_between_members_as_percent_of_their_mean_size": 1.2}, "RPBE against r²SCAN+rVV10": {"on_each_member's_sign": {"agree": 3, "disagree": 0}, "on_each_pair's_order": {"agree": 3, "disagree": 0}, "mean_difference": -0.00333, "mean_absolute_difference_as_percent_of_the_mean_size": 1.1, "mean_absolute_difference_in_changes_between_members_as_percent_of_their_mean_size": 3.6}}}]}